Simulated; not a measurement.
{"formula": "TaMn12", "space_group": "Fmm2", "property": "a calculation that gave no result", "of": {"calculation": "magnetocrystalline anisotropy", "settings": {"functional": "r2SCAN", "self-consistent": false}}, "method": {"name": "magnetocrystalline anisotropy, for the crystal as relaxed in r²SCAN", "program": "dft"}, "notes": ["The remaining notes are on the crystal's structure and ground state.", "r²SCAN can give a metal moments that are too large, or that the real one lacks, and can choose the wrong order.", "r²SCAN's large moments on Mn made several metals' volumes over 5% too large in our tests."], "caution": "The crystal's structure or ground state is in some doubt; see the notes after the results.", "structure": {"cell": {"a": 4.871, "b": 12.082, "c": 12.209}, "sites": [["Ta", "4a", 0, 0, 0], ["Mn", "8b", 0.25, 0.25, 0.0186], ["Mn", "8c", 0, 0.1059, 0.6198], ["Mn", "8c", 0, 0.1091, 0.407], ["Mn", "8c", 0, 0.1712, 0.1884], ["Mn", "8c", 0, 0.1824, 0.8355], ["Mn", "8d", 0.2451, 0, 0.7664]], "relaxed_in": "r²SCAN", "starting_structure": "a calculated one from the Open Quantum Materials Database"}, "ground_state": {"method": "r²SCAN", "program": "dft", "energy_above_hull_meV_per_atom": 138, "magnetic_order": "ferrimagnetic", "kind_of_order_is_decided_in_this_method": false}, "notes_on_the_results": {"notes": ["The anisotropy is not settled, since the spins' response to spin–orbit coupling comes out unstable. An unstable response may be the method's fault, or the calculated collinear order may be no minimum.", "The remaining notes are on the crystal's structure and ground state.", "The crystal's relaxation began in space group I4/mmm with 13 atoms in the primitive cell, and didn't keep that symmetry.", "The magnetic order is undecided, since the lowest states are too close to rank with confidence.", "A non-collinear magnetic order, of which none was calculated, is likely to be lower."]}, "run_times": {"this_calculation": ["r²SCAN single point with force-theorem magnetic anisotropy, stopped by an error, 3 runs (13 atoms, 324 k-points, spin-polarised): 91 s to 5.7 min each on 16 vCPUs (AMD EPYC), summing to 9.5 min."]}}